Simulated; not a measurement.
{"formula": "Mg2InSbO6", "space_group": "R3", "property": "elastic stiffness", "method": {"name": "r²SCAN, from the stresses under strains of about 1% with the atoms relaxed, at 0 K", "program": "dft", "known_error": "In our tests of r²SCAN on semiconductors and insulators without moments, the bulk modulus was typically 6% from the measured one (167 crystals), and the shear modulus 4%, mostly too high (57)."}, "notes": ["The constants are the independent ones, in Voigt's notation, with x along a and y in the plane of a and b.", "The first three moduli are a polycrystal's, as Hill's means of Reuss's and Voigt's bounds, and they give the sound speeds and the Debye temperature. The hydrostatic bulk modulus is a single crystal's, in the limit of zero pressure. The minimum conductivity is Cahill's estimate of what vibrations alone would carry in the same solid fully disordered, at high temperature, and isn't the crystal's.", "An elastically stable crystal can still have unstable vibrations.", "The values leave out spin–orbit coupling.", "The remaining notes are on the crystal's structure and ground state.", "The gap in r²SCAN is typically 20 to 30% too narrow, by our tests."], "values": {"bulk_modulus_GPa": 167, "shear_modulus_GPa": 87.8, "young_modulus_GPa": 224, "poisson_ratio": 0.28, "elastically_stable": true, "elastic_constants_GPa": {"C11": 296, "C12": 121, "C13": 99.9, "C33": 271, "C44": 86.2, "C14": 7.0, "C15": -4.7}, "density_g_per_cm3": 5.65, "hydrostatic_bulk_modulus_GPa": 166, "bulk_modulus_bounds_GPa": [166, 167], "shear_modulus_bounds_GPa": [87.4, 88.2], "universal_anisotropy_index": 0.05, "bulk_over_shear_modulus": 1.9, "young_moduli_along_x_y_z_GPa": [231, 231, 223], "linear_compressibilities_along_x_y_z_per_TPa": [1.84, 1.84, 2.34], "longitudinal_sound_speed_km_per_s": 7.09, "transverse_sound_speed_km_per_s": 3.94, "mean_sound_speed_km_per_s": 4.39, "debye_temperature_K": 584, "minimum_lattice_thermal_conductivity_W_per_m_K": 1.7}, "measured": ["Measured on Mg2InSbO6 (rhombohedral Mg3TeO6 type, R-3): density 5.43 g/cm³ (X-ray density)."], "structure": {"cell": {"a": 5.248, "c": 14.098}, "sites": [["Mg", "3a", 0, 0, 0], ["Mg", "3a", 0, 0, 0.4945], ["In", "3a", 0, 0, 0.2109], ["Sb", "3a", 0, 0, 0.7011], ["O", "9b", 0.0105, 0.7154, 0.6064], ["O", "9b", 0.0281, 0.345, 0.7673]], "relaxed_in": "r²SCAN", "starting_structure": "a calculated one, made by putting other elements into a structure from the Materials Project or the Crystallography Open Database and relaxing it with the learned potential PET-OMat"}, "ground_state": {"method": "r²SCAN", "program": "dft", "energy_above_hull_meV_per_atom": 0, "magnetic_order": "none"}, "run_times": {"this_property": ["r²SCAN relaxation in a fixed cell for the elastic constants, 4 runs (10 atoms, 196 k-points): from 19 s (4 steps) to 24 s (5 steps) on 16 vCPUs (AMD EPYC), summing to 84 s."]}}